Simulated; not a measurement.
{"material": "Pm-3m ErMg(111) on P6₃/mmc Ti₃SiC₂(0001)", "family": "joints between two conductors", "design": {"substrate": "Ti3SiC2", "film": "ErMg", "fit": 1}, "method": "One abrupt interface between two stoichiometric slabs in vacuum, at 0 K, with the film strained to the substrate. Indices are on the axes of each space group's standard setting. Each crystal was relaxed beforehand in r²SCAN+rVV10 in VASP. The learned potential PET-MAD ranked its faces and endings, and with D3 chose the arrangement, and but for magnetic metals and some other magnets set the film's thinning and inner displacements and each slab's far face, which DFT holds as they are. r²SCAN+rVV10 in our DFT code (PAW, 480 eV, dipole correction) relaxed up to 6 Å on each side of the interface, and the same atoms of each slab alone, for up to three pairs of endings. The values are those of the pair with the highest work of separation less the cost of its two cuts, which is the potential's less what the bare slabs gain in DFT.", "check_against_measurements": {"summary": "The works were compared with published values for 30 pairs. The 6 pairs of solid elements, whose values rest on estimated surface energies, were 0.27 J/m² off (root mean square), but the 24 of a metal on a carbide, nitride or boride, mostly measured as liquid drops and then raised by 28% (the median by which the solid metals' calculated surface energies exceed their liquids' measured surface tensions), were 1.3 J/m² too high on average, and their differences hardly beat predicting none (1.15 against 1.26 J/m²). The work functions of 41 faces, nearly all of elements, were 0.31 eV off, and 0.11 eV too low on average. Works between other compounds, and the distance, are unchecked. About a fifth of the library was added after this comparison: most of its magnets, ordered alloys and semimetals, every crystal of over 24 atoms, and those with Pr, Nd or a noble gas.", "properties": {"work of separation": {"bar": "missed, with an error in a change of 1.18 J/m², against a bar of 0.45 and 1.44 for predicting no change", "least_change_taken_as_resolved": "1.45 J/m²"}, "contact potential": {"bar": "missed, with an error in a change of 0.41 eV, against a bar of 0.30 and 0.82 for predicting no change", "least_change_taken_as_resolved": "0.45 eV"}}}, "known_limit": "Where our DFT code holds a lanthanide's 4f shell in the core, it uses pslibrary's PAW files with an added f projector. That projector was set by agreement with VASP, so a repeat in VASP isn't wholly independent.", "warnings": ["The 4f electrons of Er are held in the core, as for a trivalent atom, by pslibrary's PAW files with an added f projector that was set by agreement with VASP.", "Nothing tests whether the two crystals would react, or whether this interface could be grown. Other faces, endings or oxygen contents can give very different values."], "caution": "Some of these results are doubtful; see the notes after them.", "substrate": {"formula": "Ti3SiC2", "space_group": "P6_3/mmc", "lattice_lengths_A": [3.066, 3.066, 17.651], "face": "(0001)", "cells_in_the_ending": 1, "outer_planes_before_relaxing": "Si, Ti at 2.0 Å", "bare_work_function_eV": 5.06}, "film": {"formula": "ErMg", "space_group": "Pm-3m", "lattice_lengths_A": [3.749, 3.749, 3.749], "face": "(111)", "cells_in_the_ending": 1, "outer_planes_before_relaxing": "Er, Mg at 1.1 Å, Er at 2.2 Å", "note": "The lattice lengths are the unstrained crystal's, and the bare levels the strained film's.", "bare_work_function_eV": 2.87}, "fit": "1 cell of ErMg(111) on 3 of Ti₃SiC₂(0001), with [1-10] along [1-100], in 24.4 Å² and 48 atoms; the film is strained by +0.2% and +0.2% in the plane and +0.1% along its normal", "values": {"work_of_separation_J_per_m2": 4.26, "shortest_distance_across_A": 2.72, "contact_potential_eV": -2.19}, "standard_errors": {}, "definitions": {"work_of_separation_J_per_m2": "The energy to part the interface into two relaxed slabs, with the film still strained.", "shortest_distance_across_A": "The shortest distance between an atom of the substrate and one of the film.", "contact_potential_eV": "The film's work function less the substrate's, on the bare faces that join."}, "search": ["the learned potential PET-MAD, with D3's dispersion, relaxed 32 placings of 4 pairs of endings, and has a work of separation of 4.22 J/m² for this one", "Ti₃SiC₂ ends, before relaxing and in one cell of its face, in Si, Ti at 2.0 Å", "ErMg ends, before relaxing and in one cell of its face, in Er, Mg at 1.1 Å, Er at 2.2 Å", "the potential has no spin, and was given Y in place of Er"], "other_endings": ["in the same DFT with ErMg ending in Mg, Er at 1.1 Å, Mg at 2.2 Å, which ranks 0.88 J/m² behind: contact potential −1.50 eV and work of separation 3.37 J/m² (its joined cell's furthest atom, of Si, moved 0.79 Å; less sure, for a rearranged bare slab)"], "bonding": "shortest distance across 2.72 Å (Mg–Si, the film's atom first); contacts within 1.17 times their covalent radii and 0.7 Å of both atoms' shortest: Mg–Si 12.3 per nm² at 2.72–2.90 Å, Er–Si 36.8 per nm² at 2.83–3.23 Å, Er–Ti 4.1 per nm² at 3.29 Å", "structure": {"cell_A": [[0.0, 5.311, 0.0], [-4.599, -2.655, 0.0], [0.0, 0.0, 43.2]], "symbols": "Ti C Ti C Ti Si Ti C Ti C Ti Si Ti C Ti C Ti Si Ti C Ti C Ti Si Ti C Ti C Ti Si Ti C Ti C Ti Si Mg Er Mg Er Mg Er Mg Er Mg Er Mg Er", "substrate_atoms": 36, "positions_from_the_learned_potential_A": [[-1.54, 0.88, 7.4], [-3.07, 1.77, 8.44], [-3.07, 0.0, 9.76], [-1.53, 0.88, 11.03], [-3.07, 1.77, 12.13], [-3.07, 0.0, 14.16], [-3.07, 1.77, 16.18], [-1.53, 0.89, 17.29], [-3.06, 0.01, 18.58], [-3.09, 1.75, 19.9], [-1.51, 0.94, 20.95], [-2.15, -0.13, 23.14], [-3.07, -1.77, 7.4], [-0.0, 1.77, 8.44], [-0.0, 0.0, 9.76], [-3.07, 3.54, 11.03], [-4.6, -0.89, 12.13], [0.0, 0.0, 14.16], [-4.6, -0.89, 16.18], [-3.07, -1.77, 17.29], [-4.6, 2.65, 18.58], [-4.6, -0.88, 19.82], [-3.06, -1.76, 20.92], [-4.34, -1.08, 23.09], [-0.0, 3.54, 7.4], [-1.53, 4.42, 8.44], [-1.54, 2.66, 9.76], [-4.6, 0.88, 11.03], [-1.53, 4.43, 12.13], [-1.53, 2.66, 14.16], [-1.53, 4.43, 16.18], [0.0, 3.54, 17.29], [-1.54, 2.66, 18.56], [-1.52, 4.43, 19.87], [-0.05, 3.47, 20.98], [-1.82, 2.79, 23.05], [-2.78, -1.21, 35.8], [-1.24, 1.45, 34.76], [-4.31, 1.45, 33.97], [-2.78, -1.2, 32.74], [-1.24, 1.45, 31.57], [-4.31, 1.45, 30.53], [-2.78, -1.2, 29.45], [-1.24, 1.45, 28.4], [-4.31, 1.45, 27.25], [-2.77, -1.19, 25.87], [-1.23, 1.45, 25.32], [-4.2, 1.62, 24.08]], "relaxed_positions_A": [[-1.54, 0.88, 7.4], [-3.07, 1.77, 8.44], [-3.07, 0.0, 9.76], [-1.53, 0.88, 11.03], [-3.07, 1.77, 12.13], [-3.07, 0.0, 14.16], [-3.07, 1.77, 16.18], [-1.53, 0.89, 17.29], [-3.06, 0.01, 18.56], [-3.07, 1.76, 19.88], [-1.5, 0.93, 20.94], [-2.26, -0.11, 23.11], [-3.07, -1.77, 7.4], [-0.0, 1.77, 8.44], [-0.0, 0.0, 9.76], [-3.07, 3.54, 11.03], [-4.6, -0.89, 12.13], [0.0, 0.0, 14.16], [-4.6, -0.89, 16.18], [-3.07, -1.77, 17.29], [-4.6, 2.65, 18.57], [-4.59, -0.87, 19.81], [-3.06, -1.76, 20.91], [-4.41, -1.13, 23.08], [-0.0, 3.54, 7.4], [-1.53, 4.42, 8.44], [-1.54, 2.66, 9.76], [-4.6, 0.88, 11.03], [-1.53, 4.43, 12.13], [-1.53, 2.66, 14.16], [-1.53, 4.43, 16.18], [0.0, 3.54, 17.29], [-1.53, 2.66, 18.56], [-1.51, 4.42, 19.86], [-0.01, 3.47, 20.98], [-1.93, 2.77, 23.06], [-2.85, -1.26, 35.77], [-1.32, 1.4, 34.73], [-4.38, 1.4, 33.94], [-2.85, -1.26, 32.71], [-1.31, 1.4, 31.54], [-4.38, 1.4, 30.5], [-2.85, -1.26, 29.42], [-1.31, 1.4, 28.39], [-4.39, 1.4, 27.29], [-2.85, -1.21, 25.86], [-1.32, 1.46, 25.36], [-4.35, 1.57, 24.17]], "largest_force_eV_per_A": 0.018}, "notes_on_the_results": {"warnings": ["The joined cell has rearranged, moving an atom of Si in Ti₃SiC₂ by 1.5 Å, and another search could end elsewhere.", "Alone, the slab of Ti₃SiC₂ has rearranged, moving an atom of Si by 1.3 Å, much as in the joined cell. Its bare levels are that slab's, and the work is measured against it."]}, "run_times": ["structure search with the learned potential PET-MAD and D3 (48 atoms): 160 s on 16 vCPUs (AMD EPYC).", "r²SCAN+rVV10 relaxation of a slab in our DFT code, 5 runs (12 to 48 atoms): 28 to 140 s each on 16 vCPUs (AMD EPYC, Intel Xeon).", "r²SCAN+rVV10 single point of a slab in our DFT code, 5 runs (12 to 48 atoms): 11 to 161 s each on 16 vCPUs (AMD EPYC)."]}